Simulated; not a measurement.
{"formula": "NaF", "space_group": "Fm-3m", "property": "phonon spectrum", "method": {"name": "harmonic phonons by finite displacements in r²SCAN", "program": "The DFT code for the forces and phonopy 4.13 for the interpolation, with our own scripts for the force constants and sums", "known_error": "In our tests of r²SCAN on insulators without moments, the highest optical frequency at Γ, without any longitudinal shift, was typically 1.3% from the measured one (91 crystals) and the entropy at 298 K 1.2% (62), with nine in ten within about 6 and 4%, but one soft polar mode was 30% too low."}, "notes": ["The force constants are from frozen waves at 29 distinct wavevectors, on a superlattice that is at least 25 Å across.", "The LO–TO splitting is from Born charges and ε∞ found by perturbation theory with r²SCAN.", "The optical frequencies at Γ are without the shift of the longitudinal modes.", "The sums over the modes are given whether or not the crystal survives to each temperature, and leave out anharmonicity and thermal expansion.", "An instability between the calculated wavevectors could be missed, as could a weak one to a uniform strain.", "The Debye temperature is that of a Debye spectrum with the same mean frequency, and can lie far from the usual one, which rests on the sound waves.", "The dispersion's lines are in the reciprocal axes of the conventional cell, and run from Γ up to the wave that doubles the primitive cell. At ζ = 0 the longitudinal modes have their shift for that direction.", "The remaining notes are on the crystal's structure and ground state.", "The gap of a halide in r²SCAN is typically 25 to 35% too narrow, by our tests."], "structure": {"cell": {"a": 4.594}, "sites": [["Na", "4a", 0, 0, 0], ["F", "4b", 0.5, 0.5, 0.5]], "relaxed_in": "r²SCAN", "starting_structure": "a measured one from the Crystallography Open Database"}, "values": {"has_imaginary_modes": false, "highest_frequency_cm-1": 420, "optical_frequencies_at_gamma_cm-1": [262, 262, 262], "highest_longitudinal_frequency_at_gamma_cm-1": 420, "frequencies_at_zone_boundary_cm-1": {"X": [145, 145, 264, 276, 276, 298], "L": [188, 188, 212, 212, 309, 315]}, "dispersion_cm-1": {"(ζ, 0, 0)": {"ζ = 0": [0, 0, 0, 262, 262, 420], "ζ = 1/4": [56, 56, 113, 264, 264, 402], "ζ = 1/2": [105, 105, 207, 269, 269, 355], "ζ = 3/4": [134, 134, 265, 274, 274, 303], "ζ = 1": [145, 145, 264, 276, 276, 298]}, "(ζ, ζ, 0)": {"ζ = 0": [0, 0, 0, 262, 262, 420], "ζ = 1/4": [83, 103, 142, 247, 267, 398], "ζ = 1/2": [169, 186, 214, 240, 277, 331], "ζ = 3/4": [164, 220, 238, 255, 279, 291], "ζ = 1": [145, 145, 264, 276, 276, 298]}, "(ζ, ζ, ζ)": {"ζ = 0": [0, 0, 0, 262, 262, 420], "ζ = 1/8": [59, 59, 89, 259, 259, 414], "ζ = 1/4": [114, 114, 173, 248, 248, 394], "ζ = 3/8": [160, 160, 230, 230, 249, 361], "ζ = 1/2": [188, 188, 212, 212, 309, 315]}}, "density_of_states": {"bin_width_cm-1": 25, "percent_of_modes": [0, 0, 1, 2, 3, 6, 9, 11, 9, 15, 20, 13, 4, 3, 2, 2, 1]}, "mean_frequency_cm-1": 232, "mean_frequency_by_element_cm-1": {"Na": 221, "F": 244}, "debye_temperature_of_the_mean_frequency_K": 446, "widest_gap_cm-1": 0, "zero_point_energy_meV_per_atom": 43.2, "vibrational_free_energy_meV_per_atom": {"50 K": 43, "100 K": 42, "200 K": 30, "298 K": 9, "600 K": -96, "1000 K": -294}, "vibrational_entropy_J_per_K_mol_atoms": {"50 K": 0.9, "100 K": 5.3, "200 K": 16.2, "298 K": 24.6, "600 K": 41.1, "1000 K": 53.6}, "isochoric_heat_capacity_J_per_K_mol_atoms": {"50 K": 2.7, "100 K": 11.0, "200 K": 19.7, "298 K": 22.3, "600 K": 24.3, "1000 K": 24.7}, "isochoric_specific_heat_at_298_K_J_per_g_K": 1.06, "mean_on_site_force_constant_N_per_m": {"Na": 72, "F": 71}, "rms_displacement_along_one_axis_at_298_K_Å": {"Na": 0.102, "F": 0.102}, "rms_displacement_along_one_axis_at_0_K_Å": {"Na": 0.061, "F": 0.064}}, "measured": ["The measured heat capacity is 23.45 J/(K·mol of atoms), at 300 K (quoted by Nath et al., arXiv:1603.06924, 2016).", "The measured standard entropy is 25.55 J/(K·mol of atoms), at 298 K (quoted by the CRC Handbook of Chemistry and Physics, 2000).", "The measured highest infrared-active phonon that isn't an LO mode is 246 cm⁻¹, by far-infrared transmission, on a film (Fuller, thesis, 1965).", "A measured heat capacity is at constant pressure, and so tends to lie above one at constant volume. It also includes any share of the spins and of the conduction electrons.", "A measured entropy includes any share of the spins and of the conduction electrons, and what expansion adds, which a value at a fixed volume leaves out.", "A measured frequency includes anharmonicity, which a harmonic one leaves out, and a mode that the measurement doesn't see can lie higher.", "Measured: Debye temperature 492 K (NaCl structure, 298 K, from elastic constants).", "Measured: heat capacity 46.85 J/(mol K) (298 K).", "Measured: heat capacity 46.9 J/(mol K).", "Measured: heat capacity 46.82 J/(mol K), or 23.41 J/(K·mol of atoms) (rock salt (B1), 298 K).", "Measured: highest zone-centre phonon 250.5 cm⁻¹.", "Measured: standard entropy 51.3 J/(mol K), or 25.6 J/(K·mol of atoms) (villiaumite).", "Measured: standard entropy 51.3 J/(mol K) (villiaumite).", "Measured: zone-centre LO phonon 418 cm⁻¹ (cubic).", "Measured: zone-centre LO phonon 422 cm⁻¹ (single crystal)."], "ground_state": {"method": "r²SCAN", "program": "dft", "energy_above_hull_meV_per_atom": 0, "magnetic_order": "none"}, "notes_on_the_results": {"notes": ["The zone's boundary is listed only where a wave doubles the cell. The softest mode there has 59% of its kinetic energy on Na and 41% on F, and moves the atoms mostly across the wavevector.", "The spectrum has no gap wider than 6 cm⁻¹."]}, "run_times": {"this_property": ["r²SCAN single point, 49 runs: from 5 s (2 atoms, 8×8×8 k-mesh) to 24 s (16 atoms, 64 k-points) on 4 vCPUs (AMD EPYC), summing to 13 min.", "r²SCAN DFPT permittivity and Born charges with their ground state (2 atoms, 7×7×7 k-mesh, further k-points of its own for the field's response): 6 s on 4 vCPUs (AMD EPYC).", "phonopy, phonon spectrum and thermal properties from given force constants (2 atoms): 3 s on 4 vCPUs (Intel Xeon).", "phonopy, phonon density of states from given force constants (2 atoms): 18 s on 4 vCPUs (Intel Xeon).", "phonopy, phonon dispersion from given force constants (2 atoms): 3 s on 4 vCPUs (Intel Xeon).", "Together these used 52 vCPU-minutes."]}}